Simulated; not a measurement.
{"formula": "Sr2MgGe2O7", "space_group": "P-42_1m", "property": "phonon spectrum", "method": {"name": "harmonic phonons by finite displacements in r²SCAN", "program": "The DFT code for the forces and phonopy 4.13 for the interpolation, with our own scripts for the force constants and sums", "known_error": "In our tests of r²SCAN on insulators without moments, the highest optical frequency at Γ, without any longitudinal shift, was typically 1.3% from the measured one (91 crystals) and the entropy at 298 K 1.2% (62), with nine in ten within about 6 and 4%, but one soft polar mode was 30% too low."}, "notes": ["The force constants are from frozen waves at 6 distinct wavevectors, on a superlattice that is at least 10 Å across.", "The LO–TO splitting is from Born charges and ε∞ found by perturbation theory with r²SCAN.", "The optical frequencies at Γ are without the shift of the longitudinal modes.", "The sums over the modes are given whether or not the crystal survives to each temperature, and leave out anharmonicity and thermal expansion.", "An instability between the calculated wavevectors could be missed, as could a weak one to a uniform strain.", "The Debye temperature is that of a Debye spectrum with the same mean frequency, and can lie far from the usual one, which rests on the sound waves.", "The dispersion's lines are in the reciprocal axes of the conventional cell, and run from Γ up to the wave that doubles the primitive cell. A point with * is interpolated, which is least sure for the lowest branches, and can make a real mode imaginary. At ζ = 0 the longitudinal modes have their shift for that direction.", "The remaining notes are on the crystal's structure and ground state.", "The gap in r²SCAN is typically 20 to 30% too narrow, by our tests."], "values": {"has_imaginary_modes": false, "highest_frequency_cm-1": 869, "optical_frequencies_at_gamma_cm-1": [65, 68, 68, 69, 107, 107, 109, 118, 118, 124, 124, 130, 135, 147, 152, 156, 156, 156, 180, 188, 188, 191, 212, 212, 214, 215, 223, 233, 235, 245, 245, 257, 292, 292, 293, 307, 312, 321, 321, 347, 347, 365, 418, 418, 422, 447, 467, 501, 502, 515, 515, 518, 538, 538, 542, 727, 727, 736, 736, 745, 768, 768, 768, 770, 795, 795, 797, 861, 861], "highest_longitudinal_frequency_at_gamma_cm-1": 869, "frequencies_at_zone_boundary_cm-1": {"X": [41, 41, 62, 62, 75, 75, 98, 98, 101, 101, 104, 104, 125, 125, 140, 140, 149, 149, 155, 155, 169, 169, 197, 197, 210, 210, 216, 216, 221, 221, 232, 232, 243, 243, 252, 252, 278, 278, 325, 325, 332, 332, 361, 361, 413, 413, 419, 419, 467, 467, 497, 497, 513, 513, 535, 535, 538, 538, 729, 729, 740, 740, 766, 766, 769, 769, 796, 796, 799, 799, 864, 864], "A": [58, 58, 72, 72, 82, 82, 95, 95, 97, 97, 114, 114, 118, 118, 127, 127, 132, 132, 154, 154, 175, 175, 183, 183, 185, 185, 209, 209, 220, 220, 228, 228, 252, 252, 252, 252, 283, 283, 325, 325, 340, 340, 366, 366, 384, 384, 393, 393, 470, 470, 502, 502, 513, 513, 545, 545, 550, 550, 734, 734, 735, 735, 771, 771, 786, 786, 793, 793, 799, 799, 852, 852], "Z": [63, 63, 73, 81, 82, 82, 89, 89, 99, 102, 102, 104, 110, 115, 120, 120, 131, 138, 138, 157, 160, 181, 188, 188, 198, 198, 201, 207, 209, 213, 221, 240, 250, 250, 287, 287, 288, 292, 292, 315, 330, 330, 361, 361, 368, 398, 405, 405, 450, 485, 493, 512, 515, 515, 533, 533, 534, 580, 727, 727, 736, 736, 756, 776, 781, 781, 782, 791, 791, 832, 854, 854], "R": [66, 66, 80, 80, 85, 85, 93, 93, 97, 97, 107, 107, 111, 111, 118, 118, 134, 134, 150, 150, 171, 171, 184, 184, 202, 202, 208, 208, 219, 219, 228, 228, 238, 238, 268, 268, 288, 288, 321, 321, 334, 334, 364, 364, 378, 378, 404, 404, 471, 471, 505, 505, 512, 512, 528, 528, 562, 562, 728, 728, 745, 745, 759, 759, 786, 786, 788, 788, 808, 808, 853, 853], "M": [67, 67, 70, 70, 75, 75, 81, 81, 94, 94, 108, 108, 122, 122, 136, 136, 141, 141, 163, 163, 175, 175, 194, 194, 200, 200, 221, 221, 226, 226, 231, 231, 251, 251, 253, 253, 261, 261, 318, 318, 340, 340, 364, 364, 412, 412, 421, 421, 465, 465, 502, 502, 514, 514, 524, 524, 544, 544, 733, 733, 735, 735, 767, 767, 770, 770, 796, 796, 800, 800, 861, 861]}, "dispersion_cm-1": {"(ζ, 0, 0)": {"ζ = 0": [0, 0, 0, 65, 68, 68, 69, 107, 109, 116, 118, 123, 124, 130, 130, 135, 147, 152, 156, 156, 159, 180, 188, 191, 191, 212, 214, 215, 221, 223, 233, 235, 245, 245, 257, 292, 293, 300, 307, 312, 321, 344, 347, 365, 398, 418, 422, 426, 447, 467, 501, 502, 515, 518, 522, 538, 540, 542, 727, 731, 736, 745, 765, 767, 768, 770, 795, 795, 797, 799, 861, 869], "ζ = 1/4*": [26, 34, 52, 58, 61, 70, 87, 100, 106, 111, 113, 115, 123, 124, 140, 142, 144, 152, 155, 156, 157, 182, 192, 192, 197, 208, 217, 217, 222, 226, 227, 232, 246, 247, 258, 265, 286, 287, 314, 319, 330, 341, 354, 362, 403, 416, 421, 423, 454, 469, 498, 504, 508, 517, 530, 536, 539, 541, 728, 730, 737, 743, 765, 767, 768, 770, 795, 795, 797, 799, 862, 868], "ζ = 1/2": [41, 41, 62, 62, 75, 75, 98, 98, 101, 101, 104, 104, 125, 125, 140, 140, 149, 149, 155, 155, 169, 169, 197, 197, 210, 210, 216, 216, 221, 221, 232, 232, 243, 243, 252, 252, 278, 278, 325, 325, 332, 332, 361, 361, 413, 413, 419, 419, 467, 467, 497, 497, 513, 513, 535, 535, 538, 538, 729, 729, 740, 740, 766, 766, 769, 769, 796, 796, 799, 799, 864, 864]}, "(ζ, ζ, 0)": {"ζ = 0": [0, 0, 0, 65, 68, 68, 69, 107, 109, 116, 118, 123, 124, 130, 130, 135, 147, 152, 156, 156, 159, 180, 188, 191, 191, 212, 214, 215, 221, 223, 233, 235, 245, 245, 257, 292, 293, 300, 307, 312, 321, 344, 347, 365, 398, 418, 422, 426, 447, 467, 501, 502, 515, 518, 522, 538, 540, 542, 727, 731, 736, 745, 765, 767, 768, 770, 795, 795, 797, 799, 861, 869], "ζ = 1/4*": [38, 40, 51, 68, 74, 78, 87, 93, 101, 108, 109, 112, 115, 134, 137, 137, 138, 146, 155, 157, 166, 185, 188, 194, 196, 208, 216, 216, 223, 225, 229, 238, 244, 248, 260, 266, 276, 277, 305, 317, 339, 347, 358, 360, 406, 418, 419, 422, 457, 470, 497, 506, 507, 515, 529, 533, 539, 544, 728, 732, 735, 743, 765, 768, 769, 770, 795, 796, 798, 800, 861, 866], "ζ = 1/2": [67, 67, 70, 70, 75, 75, 81, 81, 94, 94, 108, 108, 122, 122, 136, 136, 141, 141, 163, 163, 175, 175, 194, 194, 200, 200, 221, 221, 226, 226, 231, 231, 251, 251, 253, 253, 261, 261, 318, 318, 340, 340, 364, 364, 412, 412, 421, 421, 465, 465, 502, 502, 514, 514, 524, 524, 544, 544, 733, 733, 735, 735, 767, 767, 770, 770, 796, 796, 800, 800, 861, 861]}, "(0, 0, ζ)": {"ζ = 0": [0, 0, 0, 65, 68, 68, 69, 107, 107, 109, 118, 118, 124, 124, 130, 135, 147, 156, 156, 156, 167, 180, 188, 188, 212, 212, 213, 214, 215, 230, 233, 241, 245, 245, 257, 292, 292, 296, 307, 312, 321, 321, 347, 347, 365, 418, 418, 422, 447, 467, 502, 503, 515, 515, 518, 538, 538, 590, 727, 727, 736, 736, 745, 768, 768, 770, 788, 795, 795, 837, 861, 861], "ζ = 1/4*": [41, 41, 65, 74, 76, 76, 86, 99, 99, 107, 111, 111, 121, 121, 123, 128, 130, 142, 148, 148, 175, 178, 186, 186, 195, 205, 205, 214, 214, 223, 230, 237, 248, 248, 277, 290, 290, 293, 299, 314, 326, 326, 353, 353, 366, 409, 413, 413, 449, 475, 499, 508, 515, 515, 527, 535, 535, 586, 727, 727, 736, 736, 749, 775, 775, 777, 787, 787, 795, 835, 858, 858], "ζ = 1/2": [63, 63, 73, 81, 82, 82, 89, 89, 99, 102, 102, 104, 110, 115, 120, 120, 131, 138, 138, 157, 160, 181, 188, 188, 198, 198, 201, 207, 209, 213, 221, 240, 250, 250, 287, 287, 288, 292, 292, 315, 330, 330, 361, 361, 368, 398, 405, 405, 450, 485, 493, 512, 515, 515, 533, 533, 534, 580, 727, 727, 736, 736, 756, 776, 781, 781, 782, 791, 791, 832, 854, 854]}}, "density_of_states": {"bin_width_cm-1": 50, "percent_of_modes": [1, 11, 14, 9, 12, 6, 5, 5, 4, 4, 9, 1, 0, 0, 6, 9, 2, 3]}, "mean_frequency_cm-1": 359, "mean_frequency_by_element_cm-1": {"Sr": 124, "Mg": 371, "Ge": 298, "O": 441}, "debye_temperature_of_the_mean_frequency_K": 688, "widest_gap_cm-1": 137, "branch_groups": [{"branches": 48, "range_cm-1": [0, 426], "kinetic_energy_percent": {"O": 49, "Sr": 25, "Ge": 19}}, {"branches": 2, "range_cm-1": [447, 485], "kinetic_energy_percent": {"O": 88}}, {"branches": 8, "range_cm-1": [493, 590], "kinetic_energy_percent": {"O": 61, "Mg": 28, "Ge": 11}}, {"branches": 12, "range_cm-1": [727, 837], "kinetic_energy_percent": {"O": 85, "Ge": 14}}, {"branches": 2, "range_cm-1": [852, 869], "kinetic_energy_percent": {"O": 95}}], "zero_point_energy_meV_per_atom": 66.7, "vibrational_free_energy_meV_per_atom": {"50 K": 66, "100 K": 64, "200 K": 53, "298 K": 34, "600 K": -59, "1000 K": -238}, "vibrational_entropy_J_per_K_mol_atoms": {"50 K": 2.0, "100 K": 6.5, "200 K": 15.0, "298 K": 21.9, "600 K": 36.7, "1000 K": 48.7}, "isochoric_heat_capacity_J_per_K_mol_atoms": {"50 K": 4.0, "100 K": 9.2, "200 K": 15.5, "298 K": 18.9, "600 K": 22.9, "1000 K": 24.2}, "isochoric_specific_heat_at_298_K_J_per_g_K": 0.497, "mean_on_site_force_constant_N_per_m": {"Sr": 100, "Mg": 236, "Ge": 609, "O": 242}, "rms_displacement_along_one_axis_at_298_K_Å": {"Sr": 0.098, "Mg": 0.085, "Ge": 0.076, "O": 0.108}, "rms_displacement_along_one_axis_at_0_K_Å": {"Sr": 0.043, "Mg": 0.051, "Ge": 0.037, "O": 0.062}, "rms_displacement_by_axis_at_298_K_Å": {"Sr": {"c": 0.092, "perpendicular to c": 0.101}, "Mg": {"c": 0.093, "perpendicular to c": 0.081}, "Ge": {"c": 0.073, "perpendicular to c": 0.078}, "O": {"c": 0.092, "perpendicular to c": 0.115}}}, "structure": {"cell": {"a": 8.175, "c": 5.318}, "sites": [["Sr", "4e", 0.1652, 0.6652, 0.4917], ["Mg", "2a", 0, 0, 0], ["Ge", "4e", 0.3572, 0.8572, 0.0505], ["O", "2c", 0, 0.5, 0.817], ["O", "4e", 0.3615, 0.8615, 0.7261], ["O", "8f", 0.0816, 0.1783, 0.7949]], "relaxed_in": "r²SCAN", "starting_structure": "a calculated one from the Materials Project"}, "ground_state": {"method": "r²SCAN", "program": "dft", "energy_above_hull_meV_per_atom": 0, "magnetic_order": "none"}, "notes_on_the_results": {"notes": ["The zone's boundary is listed only where a wave doubles the cell. The softest mode there has 42% of its kinetic energy on Sr, 35% on O and 19% on Ge. O moves furthest."]}, "run_times": {"this_property": ["r²SCAN single point, 23 runs (24 atoms, 32 k-points): 27 to 36 s each on 4 vCPUs (AMD EPYC), summing to 12 min.", "r²SCAN single point, 70 runs (48 atoms, 16 k-points): 13 to 40 s each on 16 vCPUs (AMD EPYC), summing to 25 min.", "r²SCAN DFPT permittivity and Born charges with their ground state (24 atoms, 24 k-points, further k-points of its own for the field's response): 29 s on 16 vCPUs (AMD EPYC).", "phonopy, phonon spectrum and thermal properties from given force constants (24 atoms): 4 s on 4 vCPUs (AMD EPYC).", "phonopy, phonon density of states from given force constants (24 atoms): 2 s on 4 vCPUs (AMD EPYC).", "phonopy, phonon dispersion from given force constants (24 atoms): 2 s on 4 vCPUs (AMD EPYC).", "Together these used 7.5 vCPU-hours."]}}